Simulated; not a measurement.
{"subject": "A step of wet etching: the Si–N bond of Si(OH)F₂–NHSiH₃, attacked in water by HF₂⁻, with 3 further water molecules", "context": "The cluster is a free molecule that stands for one site of silicon nitride, with no lattice to hold it. The etchant is met in buffered and dilute HF. Clusters and etchants are crossed systematically, so this needn't be a workable etch, and one step's rate isn't a film's etch rate.", "cluster_smiles": "O[Si:1](F)(F)[NH:2][SiH3]", "etchant_smiles": "[F-:3].F", "numbered_atoms": "1 is the centre, 2 leaves it, and 3 or an atom like it attacks. Protons on N, O, S and halogens are free to move, so the names are of the starting forms.", "total_charge": -1, "method": {"search": "A learned potential (OrbMol-v2), with a correction for the solvent that we fitted to DFT, searched at random for the complexes, intermediates and saddles, with protons passing directly or by way of the other molecules. It kept only paths on which the named etchant breaks the named bond, though a water may bind the centre too, and which leave the cluster's other bonds whole. So an attack by another of the molecules, on another bond or on a capping group may be faster. Most of that search ran on a quicker network that we taught to copy the potential, which then refined the lowest. All structures are closed shells, so no path by way of radicals, or of the solid's own electrons and holes, was searched.", "structures_and_vibrations": "B3LYP-D4 in PySCF, in a C-PCM continuum of water with SMD's radii (but at least 2 Å for metals), then converged the lowest candidates, followed each saddle downhill to both its ends by relaxations in short steps, and gave the vibrations, by differences of its forces. Its basis is def2-SVP on H to F, and def2-TZVP on heavier atoms without the main groups' f functions, with diffuse functions on N, chalcogens and halogens. Every structure, vibration and energy here is from DFT or beyond. ", "energies": "Final energies are single points by PySCF, in the def2-TZVPD basis with density fitting, in SMD's continuum of water at 25 °C, with SMD18's radii for Br and I and at least 2 Å for each metal. Elements past Kr have def2's scalar-relativistic core potentials, and there is no other relativity, no spin–orbit coupling and no counterpoise correction. The second continuum is C-PCM, with 1.2 times the van der Waals radii (1.32 Å for H, and at least 2.4 Å for metals) and no surface tensions. The values in a vacuum are on the same structures. There most ions with two or more negative charges don't bind their last electrons, which only the basis holds in. CCSD(T) is a composite estimate of its basis limit in a vacuum, with ωB97M-V's solvation energy added: Hartree–Fock in quadruple zeta, MP2's correlation extrapolated from triple and quadruple zeta (both by PySCF), and Psi4's DLPNO-CCSD(T) less its local MP2 in triple zeta, with its normal cut-offs, but for a tight one on pairs and looser ones on triples. The bases are jun-cc-pV(n+d)Z for H, B to F and Al to Cl, cc-pwCVnZ for the d block, and aug-cc-pwCVnZ less its highest diffuse shell for the heavier p block, with core potentials from Cu on. The d block's outer cores and the heavier p block's d shells are correlated, and other cores are frozen. On 14 small reactions of ours, the local approximation was 0.014 eV (0.6% of their mean size) from canonical CCSD(T) on average, and at most 0.04 eV (3%), and bound every complex a little too weakly.", "charges_and_bond_orders": "Charges, Wiberg's bond orders (both in intrinsic atomic orbitals) and frontier levels are ωB97M-V's in SMD. Atoms are numbered by their lines in that point's own structure, and angles are in degrees.", "free_energies": "A free energy adds to each method's energy the zero-point and thermal terms of a rigid rotor and harmonic oscillator, with Grimme's free-rotor entropy for soft modes, at 1 mol/L. Each state is the lowest arrangement that was found for it, with no symmetry number or entropy of conformers, so values are for one bond. Changes of conformer and of hydrogen bonds, the moves of protons away from an intermediate's centre or within the reactants' and products' complexes, and a metal's uptake of water are all taken to be fast.", "barriers_and_rates": "The barrier is the largest rise in free energy along the path, from the separate reactants, their complex, or any intermediate that is reached before that rise's top. B3LYP-D4, with estimated thermal terms, judges which minima off the path are so reached. But where such a minimum seemed deep enough to raise the barrier, and its way in lay within about 30 kJ/mol of that top, ωB97M-V at 25 °C settles it for all methods. Every method's barrier is along the path that is lowest by ωB97M-V, which needn't be its own lowest. Rates are Eyring's, with no tunnelling or recrossing. The continuum is that of pure water at 25 °C at every temperature, which is a rough stand-in for a hot or concentrated bath, and its own entropy is counted in the energy. Bringing molecules together costs a gas's entropy here, so a barrier from the separate reactants probably grows too fast with temperature, by roughly 15 kJ/mol in 100 K, and these rates give no reliable activation energy."}, "known_errors": "These calculations missed their check against measurements, in every method. On 31 measured rates of molecules in water, ωB97M-V's barriers are 13 kJ/mol (17%) off on average, which is over a hundredfold in rate. It orders 49 of 53 clearly different pairs of molecules' rates rightly, but its differences are about as far off as the measured ones are large. Against 19 etch rates of Si, Ge and their compounds, each taken as one site's barrier, it's 27 kJ/mol (30%) off, and orders only 16 of 21 clear pairs rightly, so it doesn't predict selectivities. Its 22 activation energies are 30 kJ/mol (51%) too low on average. No molecule tested an oxidation, fluoride's attack on Si, or any bond of Si or Ge but Si–O, and nothing tested HfO₂, ZrO₂, a low-k film or any III–V compound but AlN. For Si–N bonds, ωB97M-V's barriers are 38 kJ/mol (40%) too low on average against six etch rates of silicon nitride, and they wrongly make it faster than silica in dilute HF. In our own tests, three new searches in place of the one, with an earlier and less thorough way of following them up, moved 102 barriers by 4 kJ/mol (6%) on average, 13 of them by over 10, and by at most 26. Converging and vibrating the structures again in a triple-zeta basis on every atom moved 21 smaller cases' barriers by 1.2 kJ/mol (1.4%) on average, and by at most 4. The forces leave out the grid's response. Adding it, on a finer grid, moved 34 structures' free energies by 0.3 kJ/mol on average (0.4% of a typical barrier), and by at most 3.", "separate_reactants": {"about": "The zero of every level is the cluster alone at 1 mol/L, and the etchant together with its waters at 1 mol/L, each in the continuum. The etchant's waters are arranged as in a further search, for forms with fewer hydrogen bonds, whose softer vibrations lower the free energy. ", "cluster": {"centre": "Si2", "centre's_charge": 2.03, "centre's_neighbours": [{"atoms": "Si2–N5", "group": "NH(Si), which leaves", "length_ang": 1.676, "bond_order": 0.83, "charge": -1.22, "hydrogen_bonds_accepted": 0}, {"atoms": "Si2–O1", "group": "OH", "length_ang": 1.615, "bond_order": 0.79, "charge": -0.91, "hydrogen_bonds_accepted": 0, "angle_from_the_leaving_atom": 109}, {"atoms": "Si2–F3", "group": "F", "length_ang": 1.608, "bond_order": 0.63, "charge": -0.58, "hydrogen_bonds_accepted": 0, "angle_from_the_leaving_atom": 114}, {"atoms": "Si2–F4", "group": "F", "length_ang": 1.605, "bond_order": 0.64, "charge": -0.58, "hydrogen_bonds_accepted": 0, "angle_from_the_leaving_atom": 110}], "highest_filled_eV": -10.361, "lowest_empty_eV": 0.695, "imaginary_modes_counted_as_real_per_cm": ["20i"]}, "etchant_with_its_waters": {"molecules": "HF₂⁻ + 3 H₂O", "highest_filled_eV": -11.33, "imaginary_modes_counted_as_real_per_cm": ["52i"]}}, "mechanism": "associative: the centre takes a new group, and the bond breaks afterwards", "lowest_path_found": [{"point": "the reactants' complex", "molecules": "Si₂H₅NOF₂ + HF₂⁻ + 3 H₂O", "free_energy_at_25_C_kJ_per_mol": {"ωB97M-V": 21.9, "PBE0-D3(BJ)": 14.3, "r²SCAN-D4": 9.6, "LC-ωPBE-D3(BJ)": 24.0, "CCSD(T)": 28.9, "ωB97M-V in C-PCM": 16.6}, "energy_without_thermal_terms_by_ωB97M-V_kJ_per_mol": -53.1, "centre": "Si2", "centre's_charge": 2.0, "centre's_neighbours": [{"atoms": "Si2–N5", "group": "NH(Si), which leaves", "length_ang": 1.68, "bond_order": 0.83, "charge": -1.23, "hydrogen_bonds_accepted": 0}, {"atoms": "Si2–O1", "group": "OH", "length_ang": 1.603, "bond_order": 0.84, "charge": -0.94, "hydrogen_bonds_accepted": 0, "angle_from_the_leaving_atom": 116}, {"atoms": "Si2–F3", "group": "F", "length_ang": 1.612, "bond_order": 0.62, "charge": -0.59, "hydrogen_bonds_accepted": 0, "angle_from_the_leaving_atom": 113}, {"atoms": "Si2–F4", "group": "F", "length_ang": 1.614, "bond_order": 0.61, "charge": -0.59, "hydrogen_bonds_accepted": 0, "angle_from_the_leaving_atom": 108}], "imaginary_modes_counted_as_real_per_cm": ["24i"]}, {"point": "saddle 1", "what": "Between the two ends of its descents, Si2–F7 forms.", "unstable_mode_per_cm": "141i", "that_mode_mostly_changes": ["Si2–F7"], "free_energy_at_25_C_kJ_per_mol": {"ωB97M-V": 30.0, "PBE0-D3(BJ)": 32.8, "r²SCAN-D4": 21.9, "LC-ωPBE-D3(BJ)": 39.1, "CCSD(T)": 38.1, "ωB97M-V in C-PCM": 25.5}, "energy_without_thermal_terms_by_ωB97M-V_kJ_per_mol": -45.6, "centre": "Si2", "centre's_charge": 1.96, "centre's_neighbours": [{"atoms": "Si2–N5", "group": "NH(Si), which leaves", "length_ang": 1.697, "bond_order": 0.8, "charge": -1.21, "hydrogen_bonds_accepted": 0}, {"atoms": "Si2–O1", "group": "OH", "length_ang": 1.616, "bond_order": 0.81, "charge": -0.93, "hydrogen_bonds_accepted": 0, "angle_from_the_leaving_atom": 124}, {"atoms": "Si2–F3", "group": "F", "length_ang": 1.617, "bond_order": 0.61, "charge": -0.59, "hydrogen_bonds_accepted": 0, "angle_from_the_leaving_atom": 117}, {"atoms": "Si2–F4", "group": "F", "length_ang": 1.643, "bond_order": 0.56, "charge": -0.61, "hydrogen_bonds_accepted": 0, "angle_from_the_leaving_atom": 98}, {"atoms": "Si2–F7", "group": "F", "length_ang": 2.343, "bond_order": 0.16, "charge": -0.61, "hydrogen_bonds_accepted": 2, "angle_from_the_leaving_atom": 80}]}, {"point": "intermediate 1", "what": "an adduct", "molecules": "Si₂H₅NOF₃⁻ + HF + 3 H₂O", "free_energy_at_25_C_kJ_per_mol": {"ωB97M-V": 6.7, "PBE0-D3(BJ)": 6.8, "r²SCAN-D4": -3.4, "LC-ωPBE-D3(BJ)": 12.3, "CCSD(T)": 13.9, "ωB97M-V in C-PCM": 1.8}, "energy_without_thermal_terms_by_ωB97M-V_kJ_per_mol": -82.0, "centre": "Si2", "centre's_charge": 1.95, "centre's_neighbours": [{"atoms": "Si2–N5", "group": "NH(Si), which leaves", "length_ang": 1.749, "bond_order": 0.71, "charge": -1.18, "hydrogen_bonds_accepted": 1}, {"atoms": "Si2–O1", "group": "OH", "length_ang": 1.671, "bond_order": 0.7, "charge": -0.9, "hydrogen_bonds_accepted": 1, "angle_from_the_leaving_atom": 123}, {"atoms": "Si2–F3", "group": "F", "length_ang": 1.65, "bond_order": 0.58, "charge": -0.61, "hydrogen_bonds_accepted": 0, "angle_from_the_leaving_atom": 121}, {"atoms": "Si2–F4", "group": "F", "length_ang": 1.707, "bond_order": 0.5, "charge": -0.66, "hydrogen_bonds_accepted": 0, "angle_from_the_leaving_atom": 91}, {"atoms": "Si2–F7", "group": "F", "length_ang": 1.727, "bond_order": 0.47, "charge": -0.65, "hydrogen_bonds_accepted": 0, "angle_from_the_leaving_atom": 89}]}, {"point": "saddle 2", "what": "Between the two ends of its descents, H17 moves from F8 to N5.", "unstable_mode_per_cm": "299i", "that_mode_mostly_changes": ["N5–H17", "F8–H17"], "free_energy_at_25_C_kJ_per_mol": {"ωB97M-V": 12.1, "PBE0-D3(BJ)": 13.1, "r²SCAN-D4": 0.1, "LC-ωPBE-D3(BJ)": 18.2, "CCSD(T)": 18.5, "ωB97M-V in C-PCM": 13.7}, "energy_without_thermal_terms_by_ωB97M-V_kJ_per_mol": -72.4, "centre": "Si2", "centre's_charge": 1.98, "centre's_neighbours": [{"atoms": "Si2–N5", "group": "NH(Si), which leaves", "length_ang": 1.792, "bond_order": 0.62, "charge": -1.09, "hydrogen_bonds_accepted": 1}, {"atoms": "Si2–O1", "group": "OH", "length_ang": 1.666, "bond_order": 0.72, "charge": -0.88, "hydrogen_bonds_accepted": 1, "angle_from_the_leaving_atom": 124}, {"atoms": "Si2–F3", "group": "F", "length_ang": 1.71, "bond_order": 0.49, "charge": -0.64, "hydrogen_bonds_accepted": 0, "angle_from_the_leaving_atom": 89}, {"atoms": "Si2–F4", "group": "F", "length_ang": 1.635, "bond_order": 0.6, "charge": -0.6, "hydrogen_bonds_accepted": 0, "angle_from_the_leaving_atom": 117}, {"atoms": "Si2–F7", "group": "F", "length_ang": 1.705, "bond_order": 0.49, "charge": -0.63, "hydrogen_bonds_accepted": 1, "angle_from_the_leaving_atom": 90}], "other_changing_bonds": [{"atoms": "N5–H17", "length_ang": 1.337, "bond_order": 0.38}, {"atoms": "F8–H17", "length_ang": 1.117, "bond_order": 0.43}]}, {"point": "intermediate 2", "what": "an adduct", "molecules": "Si₂H₆NOF₃ + F⁻ + 3 H₂O", "free_energy_at_25_C_kJ_per_mol": {"ωB97M-V": 0.6, "PBE0-D3(BJ)": 0.6, "r²SCAN-D4": -9.6, "LC-ωPBE-D3(BJ)": 4.7, "CCSD(T)": 5.6, "ωB97M-V in C-PCM": -1.8}, "energy_without_thermal_terms_by_ωB97M-V_kJ_per_mol": -84.4, "centre": "Si2", "centre's_charge": 1.99, "centre's_neighbours": [{"atoms": "Si2–N5", "group": "NH₂(Si), which leaves", "length_ang": 1.961, "bond_order": 0.44, "charge": -0.96, "hydrogen_bonds_accepted": 0}, {"atoms": "Si2–O1", "group": "OH", "length_ang": 1.626, "bond_order": 0.8, "charge": -0.95, "hydrogen_bonds_accepted": 0, "angle_from_the_leaving_atom": 94}, {"atoms": "Si2–F3", "group": "F", "length_ang": 1.64, "bond_order": 0.58, "charge": -0.6, "hydrogen_bonds_accepted": 0, "angle_from_the_leaving_atom": 86}, {"atoms": "Si2–F4", "group": "F", "length_ang": 1.645, "bond_order": 0.57, "charge": -0.6, "hydrogen_bonds_accepted": 0, "angle_from_the_leaving_atom": 86}, {"atoms": "Si2–F7", "group": "F", "length_ang": 1.678, "bond_order": 0.54, "charge": -0.64, "hydrogen_bonds_accepted": 0, "angle_from_the_leaving_atom": 173}]}, {"point": "held point 1", "what": "No lower saddle was found for this part, in which Si2–N5 breaks. In its place this is the structure relaxed with Si2–N5 held apart, from which DFT falls to the bonded side when it's let go.", "force_left_on_that_bond_eV_per_ang": 0.07, "free_energy_at_25_C_kJ_per_mol": {"ωB97M-V": -0.8, "PBE0-D3(BJ)": 1.4, "r²SCAN-D4": -10.9, "LC-ωPBE-D3(BJ)": 8.3, "CCSD(T)": 0.0, "ωB97M-V in C-PCM": -0.8}, "energy_without_thermal_terms_by_ωB97M-V_kJ_per_mol": -61.6, "note": "By ωB97M-V, with the thermal terms, it lies under a neighbouring minimum, and so is no barrier from that side.", "centre": "Si2", "centre's_charge": 2.1, "centre's_neighbours": [{"atoms": "Si2–N5", "group": "NH₂(Si), which leaves", "length_ang": 3.418, "bond_order": 0, "charge": -1.04, "hydrogen_bonds_accepted": 0}, {"atoms": "Si2–O1", "group": "OH", "length_ang": 1.57, "bond_order": 0.91, "charge": -0.96, "hydrogen_bonds_accepted": 0, "angle_from_the_leaving_atom": 77}, {"atoms": "Si2–F3", "group": "F", "length_ang": 1.597, "bond_order": 0.64, "charge": -0.58, "hydrogen_bonds_accepted": 0, "angle_from_the_leaving_atom": 173}, {"atoms": "Si2–F4", "group": "F", "length_ang": 1.592, "bond_order": 0.64, "charge": -0.57, "hydrogen_bonds_accepted": 0, "angle_from_the_leaving_atom": 72}, {"atoms": "Si2–F7", "group": "F", "length_ang": 1.597, "bond_order": 0.63, "charge": -0.57, "hydrogen_bonds_accepted": 1, "angle_from_the_leaving_atom": 72}]}, {"point": "the products' complex", "molecules": "SiHOF₄⁻ + SiH₅N + 3 H₂O", "free_energy_at_25_C_kJ_per_mol": {"ωB97M-V": -40.8, "PBE0-D3(BJ)": -35.0, "r²SCAN-D4": -48.6, "LC-ωPBE-D3(BJ)": -29.4, "CCSD(T)": -38.7, "ωB97M-V in C-PCM": -45.6}, "energy_without_thermal_terms_by_ωB97M-V_kJ_per_mol": -125.9, "centre": "Si2", "centre's_charge": 2.04, "centre's_neighbours": [{"atoms": "Si2–N5", "group": "NH₂(Si), which leaves", "length_ang": 3.873, "bond_order": 0, "charge": -1.01, "hydrogen_bonds_accepted": 1}, {"atoms": "Si2–O1", "group": "OH", "length_ang": 1.653, "bond_order": 0.72, "charge": -0.9, "hydrogen_bonds_accepted": 1}, {"atoms": "Si2–F3", "group": "F", "length_ang": 1.706, "bond_order": 0.51, "charge": -0.64, "hydrogen_bonds_accepted": 1}, {"atoms": "Si2–F4", "group": "F", "length_ang": 1.689, "bond_order": 0.52, "charge": -0.65, "hydrogen_bonds_accepted": 0}, {"atoms": "Si2–F7", "group": "F", "length_ang": 1.643, "bond_order": 0.58, "charge": -0.6, "hydrogen_bonds_accepted": 0}, {"atoms": "Si2–F8", "group": "F", "length_ang": 1.64, "bond_order": 0.59, "charge": -0.61, "hydrogen_bonds_accepted": 0}]}], "barrier": {"at_25_C_kJ_per_mol": {"ωB97M-V": 30.0, "PBE0-D3(BJ)": 32.8, "r²SCAN-D4": 21.9, "LC-ωPBE-D3(BJ)": 39.1, "CCSD(T)": 38.1, "ωB97M-V in C-PCM": 25.5}, "range_over_the_methods_kJ_per_mol": 17.2, "that_range_as_percent_of_ωB97M-V's_barrier": 57, "by_ωB97M-V_it_runs": "from the separate reactants to saddle 1", "its_parts_by_ωB97M-V_kJ_per_mol": {"energy_in_a_vacuum": -98.8, "the_continuum": 53.2, "zero_point_energy": 12.3, "thermal_enthalpy": -6.3, "minus_T_times_entropy": 69.5}, "the_same_rise_by_the_structures'_B3LYP-D4_kJ_per_mol": 34.2}, "rates": [{"celsius": 25, "barrier_by_ωB97M-V_kJ_per_mol": 30.0, "log10_of_the_rate_per_second_with_1_mol_per_L_of_etchant": {"ωB97M-V": 7.5, "PBE0-D3(BJ)": 7.0, "r²SCAN-D4": 9.0, "LC-ωPBE-D3(BJ)": 5.9, "CCSD(T)": 6.1, "ωB97M-V in C-PCM": 8.3}, "log10_of_the_dilute_rate_constant_from_the_separate_reactants_by_ωB97M-V_L_per_mol_s": 7.5}, {"celsius": 80, "barrier_by_ωB97M-V_kJ_per_mol": 42.2, "log10_of_the_rate_per_second_with_1_mol_per_L_of_etchant": {"ωB97M-V": 6.6, "PBE0-D3(BJ)": 6.2, "r²SCAN-D4": 7.8, "LC-ωPBE-D3(BJ)": 5.3, "CCSD(T)": 5.4, "ωB97M-V in C-PCM": 7.3}}], "net_reaction": {"about": "That bond's reaction with the neutral reagent, between separate molecules in the continuum with no explicit water, each at 1 mol/L but for water, which is pure. Against eight measured equilibria, ωB97M-V's net reactions are 28 kJ/mol (109%) too favourable for the four in which HF replaces a borate's OH, and 6 (47%) off on average for the rest. Against the NBS tables (Wagman et al., J. Phys. Chem. Ref. Data 11, Suppl. 2, 1982), ωB97M-V in SMD hydrates a lone HF 14 kJ/mol (43%) too weakly, and a water 4 kJ/mol (16%) too strongly, which by itself makes the side with HF too high.", "smiles": "F + O[Si](F)(F)N[SiH3] >> N[SiH3] + O[Si](F)(F)F", "free_energy_at_25_C_kJ_per_mol": {"ωB97M-V": -52.2, "PBE0-D3(BJ)": -49.2, "r²SCAN-D4": -58.7, "LC-ωPBE-D3(BJ)": -46.4, "CCSD(T)": -54.6, "ωB97M-V in C-PCM": -54.2}, "energy_without_thermal_terms_by_ωB97M-V_kJ_per_mol": -46.9}, "other_saddles_or_held_points": {"about": "These are the structures' own B3LYP-D4 energies, with no thermal terms, above the reactants' complex. None is on the paths above.", "list": [{"between": ["intermediate 2", "an adduct"], "is_a_saddle": true, "energy_kJ_per_mol": 5.6, "changing_bonds_ang": ["Si–O 2.86"]}, {"between": ["the products' complex", "an adduct"], "is_a_saddle": true, "energy_kJ_per_mol": 7.2, "changing_bonds_ang": ["Si–N 2.89", "F–H 1.08", "O–H 1.27"]}, {"between": ["the products' complex", "an adduct"], "is_a_saddle": true, "energy_kJ_per_mol": 7.5, "changing_bonds_ang": ["Si–N 2.94"]}, {"between": ["intermediate 2", "an adduct"], "is_a_saddle": true, "energy_kJ_per_mol": 9.2, "changing_bonds_ang": ["Si–O 2.85"]}, {"between": ["an adduct", "an adduct"], "is_a_saddle": true, "energy_kJ_per_mol": 16.7, "changing_bonds_ang": ["F–H 1.36", "O–H 1.22", "O–H 1.06", "O–H 1.21", "O–H 1.06", "O–H 1.44"]}]}, "starts_in_the_search": 9196, "series": ["Si–NHSiH₃, with OH or F on the centre, in which what changes is the number of F groups on the centre", "Si(OH)F₂–NHSiH₃ with each etchant"], "structures_ang": {"the separate cluster": ["O -0.870 -0.679 1.599", "Si -1.295 -0.298 0.088", "F -2.300 0.957 0.136", "F -2.203 -1.433 -0.591", "N 0.084 -0.042 -0.831", "Si 1.683 0.453 -0.330", "H -1.481 -0.571 2.345", "H -0.021 -0.196 -1.838", "H 2.556 -0.709 -0.029", "H 2.287 1.232 -1.436", "H 1.558 1.286 0.887"], "the reactants' complex": ["O -2.526 -0.454 -0.932", "Si -2.143 0.995 -0.361", "F -3.457 1.509 0.419", "F -2.018 2.092 -1.539", "N -0.745 1.082 0.565", "Si 0.371 2.398 0.775", "F -0.375 -3.180 0.885", "F 0.222 -1.240 1.956", "O 1.561 -0.481 -1.815", "O -0.644 -2.107 -1.593", "O 2.529 -0.739 0.733", "H -0.101 -2.270 1.409", "H -0.475 0.212 1.055", "H 1.457 2.392 -0.239", "H -0.367 3.678 0.652", "H 0.985 2.290 2.119", "H 1.944 -0.502 -0.901", "H 1.242 0.427 -1.928", "H 2.964 0.024 1.140", "H -1.794 -1.098 -1.220", "H 0.166 -1.547 -1.701", "H 1.712 -0.894 1.266", "H -0.509 -2.587 -0.745"], "saddle 1": ["O -0.659 -0.766 -1.411", "Si 0.952 -0.783 -1.278", "F 1.532 -2.250 -0.921", "F 1.357 -0.742 -2.869", "N 1.870 0.545 -0.754", "Si 2.847 1.620 -1.706", "F 0.540 -0.867 1.027", "F -0.528 -2.726 1.927", "O -3.245 0.658 1.644", "O -2.527 -1.634 0.290", "O -0.618 1.408 1.782", "H -1.290 -1.066 -0.700", "H 1.850 0.734 0.246", "H 3.977 0.921 -2.369", "H 3.391 2.642 -0.779", "H 2.058 2.298 -2.765", "H -0.026 -1.911 1.535", "H -2.323 1.021 1.689", "H -3.731 1.274 1.074", "H -2.026 -2.151 0.950", "H -2.850 -0.840 0.783", "H -0.377 2.048 1.095", "H -0.173 0.568 1.509"], "intermediate 1": ["O -1.681 0.691 0.304", "Si -0.307 1.409 0.927", "F -0.525 2.429 2.206", "F -0.523 2.728 -0.136", "N 1.296 1.107 0.295", "Si 2.549 0.245 1.140", "F -0.072 0.118 2.050", "F -0.024 -2.783 -0.762", "O -2.170 -1.983 0.758", "O 0.627 -0.743 -1.834", "O -1.767 0.374 -2.395", "H -1.834 0.600 -1.432", "H 1.637 1.828 -0.343", "H 2.744 0.688 2.544", "H 3.815 0.501 0.403", "H 2.308 -1.219 1.142", "H 0.271 -1.896 -1.229", "H -1.406 -2.351 0.264", "H -2.040 -2.277 1.673", "H 0.906 -0.111 -1.122", "H -0.213 -0.345 -2.191", "H -1.740 1.225 -2.857", "H -1.852 -0.236 0.596"], "saddle 2": ["O 1.563 0.670 0.988", "Si 0.188 0.006 1.653", "F 0.985 -1.483 1.924", "F -0.075 0.162 3.259", "N -1.056 -0.863 0.699", "Si -1.347 -2.603 0.947", "F -0.632 1.475 1.373", "F -0.612 -0.581 -1.696", "O 1.908 0.123 -2.630", "O 1.692 2.512 -1.097", "O -1.135 2.173 -1.329", "H 1.702 1.943 -0.295", "H -1.938 -0.340 0.716", "H -0.282 -3.380 0.283", "H -1.442 -2.947 2.383", "H -2.647 -2.887 0.293", "H -0.774 -0.721 -0.600", "H 1.957 0.995 -2.181", "H 1.043 -0.224 -2.334", "H 2.322 0.069 0.949", "H 0.734 2.579 -1.297", "H -1.032 1.255 -1.648", "H -1.122 2.068 -0.359"], "intermediate 2": ["O 0.366 -0.219 -2.206", "Si 1.299 -1.190 -1.293", "F 0.696 -2.576 -0.658", "F 2.838 -0.776 -0.888", "N 0.772 -0.347 0.397", "Si 1.729 -0.727 1.872", "F 1.874 -2.039 -2.621", "F -1.059 1.774 -1.535", "O -3.196 0.807 -0.495", "O -1.958 -1.136 0.956", "O 0.704 2.603 0.152", "H -0.191 0.546 -1.867", "H -0.226 -0.595 0.570", "H 2.182 -2.130 1.803", "H 0.850 -0.526 3.045", "H 2.872 0.206 1.918", "H -3.597 1.490 0.064", "H -2.384 1.235 -0.899", "H 0.265 2.953 0.941", "H -2.122 -1.976 0.502", "H -2.470 -0.461 0.439", "H 0.785 0.687 0.292", "H -0.032 2.398 -0.491"], "held point 1": ["O 1.243 1.920 -0.372", "Si 2.354 1.227 0.496", "F 3.498 2.289 0.833", "F 3.133 0.027 -0.202", "N 0.124 -1.311 -0.017", "Si 0.771 -2.226 -1.319", "F 1.884 0.686 1.923", "F -1.058 1.329 -0.766", "O -2.472 1.086 1.431", "O -1.755 0.062 -2.992", "O -0.741 -0.169 3.194", "H 0.240 1.639 -0.539", "H -0.487 -0.518 -0.215", "H 1.843 -3.108 -0.791", "H -0.197 -3.107 -2.038", "H 1.335 -1.292 -2.324", "H -1.960 1.223 0.592", "H -2.713 1.976 1.728", "H 0.138 -0.007 2.817", "H -1.503 0.523 -2.156", "H -2.171 -0.763 -2.702", "H -0.151 -1.776 0.846", "H -1.356 0.290 2.574"], "the products' complex": ["O -0.352 -1.680 0.453", "Si -0.731 -1.345 2.027", "F 0.873 -0.904 2.405", "F -2.345 -1.759 1.745", "N 1.473 1.599 0.812", "Si 0.051 2.432 0.257", "F -1.209 0.159 2.484", "F -0.655 -2.499 3.190", "O 1.888 -0.725 -0.756", "O 0.353 -0.276 -3.052", "O -1.893 -1.147 -1.716", "H 2.303 2.177 0.951", "H 1.361 0.980 1.619", "H 0.481 3.345 -0.831", "H -0.645 3.241 1.295", "H -0.912 1.441 -0.274", "H -2.468 -0.397 -1.502", "H 1.845 0.152 -0.294", "H 1.436 -0.571 -1.618", "H -0.499 -0.582 -2.651", "H 0.542 -1.409 0.118", "H -1.415 -1.351 -0.872", "H 0.515 -0.881 -3.791"]}, "run_times": ["search by a learned potential (OrbMol-v2) plus a model of solvation, 3 runs (11 to 23 atoms): 67 to 1,178 s each on 16 vCPUs (AMD EPYC, Intel Xeon).", "convergence of saddles, with the descents to their ends, by B3LYP-D4 in C-PCM water, in PySCF, 8 runs (23 atoms): 371 to 575 s each on 8 vCPUs (AMD EPYC, Intel Xeon).", "relaxation of the lowest candidates by B3LYP-D4 in C-PCM water, in PySCF, 5 runs (23 atoms): 329 to 571 s each on 8 vCPUs (AMD EPYC, Intel Xeon).", "vibrations by B3LYP-D4 in C-PCM water, in PySCF, 7 runs (23 atoms): 452 to 584 s each on 16 vCPUs (AMD EPYC, Intel Xeon).", "relaxation of the lowest candidates by B3LYP-D4 in C-PCM water, in PySCF, 5 runs (2 to 12 atoms): 12 to 151 s each on 4 vCPUs (AMD EPYC).", "vibrations by B3LYP-D4 in C-PCM water, in PySCF, 5 runs (2 to 12 atoms): 7 to 189 s each on 4 vCPUs (AMD EPYC).", "search by a learned potential (OrbMol-v2) plus a model of solvation, 3 runs (2 to 7 atoms): 11 to 93 s each on 4 vCPUs (AMD EPYC).", "def2-TZVPD single points in PySCF, in four functionals in SMD water, and in ωB97M-V also in C-PCM and a vacuum, 12 runs (2 to 23 atoms): 11 to 885 s each on 4 vCPUs (AMD EPYC, Intel Xeon)."]}